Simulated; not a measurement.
{"formula": "CsZn2InCl6", "space_group": "C2/c", "property": "Bader charges", "method": {"name": "r²SCAN+rVV10, with Bader's analysis of the density", "program": "our DFT code", "known_error": "In our tests on over 100 crystals, our DFT code's and VASP's mean charges of an element differed by 0.01 e in the median, and by about 0.3 e at most, in perchlorates, where our DFT code's match a calculation with all the electrons."}, "notes": ["A Bader charge is not an oxidation state: in a salt it's usually smaller, and in an alloy it also counts how the atoms share the space.", "Our own script averages the atoms' charges, and gives any maximum of the density on a bond between two like atoms of a non-metal or metalloid to those atoms.", "The remaining notes are on the crystal's structure and ground state.", "The gap of a halide in r²SCAN+rVV10 is typically 25 to 35% too narrow, by our tests."], "caution": "The crystal's structure or ground state is in some doubt; see the notes after the results.", "values": {"mean_charges_e": {"Cs": 0.87, "Zn": 1.18, "In": 0.79, "Cl": -0.67}, "mean_basin_volumes_Å3": {"Cs": 38.1, "Zn": 12.6, "In": 30.4, "Cl": 31.8}}, "structure": {"cell": {"a": 13.813, "b": 12.128, "c": 7.108, "beta": 106.78}, "sites": [["Cs", "4e", 0, 0.2095, 0.25], ["Zn", "8f", 0.2225, 0.0799, 0.7585], ["In", "4e", 0, 0.6456, 0.25], ["Cl", "8f", 0.1122, 0.4567, 0.1483], ["Cl", "8f", 0.1366, 0.0237, -0.0185], ["Cl", "8f", 0.2014, 0.259, 0.7028]], "relaxed_in": "r²SCAN+rVV10", "starting_structure": "a calculated one from the Alexandria database"}, "ground_state": {"method": "r²SCAN+rVV10", "program": "our DFT code", "energy_above_hull_meV_per_atom": 36, "magnetic_order": "none"}, "notes_on_the_results": {"notes": ["The remaining notes are on the crystal's structure and ground state.", "The crystal's relaxation moved far from the starting structure."]}, "run_times": {"this_property": ["Our DFT code, r²SCAN+rVV10 single point with Bader charges (20 atoms, 75 k-points): 26 s on 16 vCPUs (Intel Xeon)."]}}